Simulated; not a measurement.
{"formula": "K2SrZn3F12", "space_group": "R-3m", "property": "magnetic ground state among collinear orders", "method": {"name": "r²SCAN", "program": "dft", "known_error": "On oxides and halides that come out as metals without a U in our tests, it told rightly whether a magnet has a net moment or is an antiferromagnet in 25 of 44, and gave moments to 32 of 38 that have no magnetic order. Its competing phases and elements may have used any of our builds. Put on one zero, their energies agreed within 0.13 meV per atom in nine of ten, but about one magnetic run in fifty ended in another state."}, "notes": ["The moments are spins alone, and a site's is that within a sphere whose radius is about 0.4 of its atom's shortest bond.", "A label such as F1 counts that element's sites, in the structure's order.", "Without a U, r²SCAN can turn an insulating oxide or halide with moments into a metal.", "r²SCAN can give a metal moments that are too large, or that the real one lacks, and can choose the wrong order."], "caution": "Some of these results are doubtful; see the notes after them.", "values": {"magnetic_order": "ferromagnetic", "kind_of_order_is_decided_in_this_method": false, "net_moment_μB_per_formula_unit": 2.0, "magnetisation_T": 0.089, "site_moments_μB": {"Zn": 0.22, "F1": 0.09, "F2": 0.14}, "spin_polarisation_at_fermi_level_percent": -100, "whole_band_gap_of_the_insulating_spin_eV": 6.59, "list_of_orders": [{"order": "parallel spins", "energy_meV_per_magnetic_atom": 0}, {"order": "spins opposed in none of the Zn–Zn pairs at 3.73 Å, all at 5.82 Å and none at 6.47 Å", "energy_meV_per_magnetic_atom": 1.0}, {"order": "spins opposed in 1/3 of the Zn–Zn pairs at 3.73 Å, 1/3 at 5.82 Å and 2/3 at 6.47 Å", "energy_meV_per_magnetic_atom": 15.9}, {"order": "spins opposed in 1/3 of the Zn–Zn pairs at 3.73 Å, 1/6 at 5.82 Å and 2/3 at 6.47 Å", "energy_meV_per_magnetic_atom": 16.1}]}, "structure": {"cell": {"a": 7.468, "c": 16.203}, "sites": [["K", "6c", 0, 0, 0.3894], ["Sr", "3a", 0, 0, 0], ["Zn", "9d", 0.5, 0, 0.5], ["F", "18h", 0.1266, 0.8734, 0.1435], ["F", "18h", 0.1467, 0.8533, 0.7188]], "relaxed_in": "r²SCAN", "starting_structure": "a calculated one from the Alexandria database"}, "ground_state": {"method": "r²SCAN", "program": "dft", "energy_above_hull_meV_per_atom": 35}, "notes_on_the_results": {"notes": ["By their coarse meshes of k-points, the list's energies can be several meV off.", "The polarisation is averaged over about 0.1 eV, and is negative since it favours the minority spin.", "The magnetic order is undecided, since the lowest states are too close to rank with confidence. One of them has opposed spins and no net moment, and the values are for another. The pairs that F bridges at over 140° are Zn–F–Zn at 3.73 Å (140°).", "This is the lowest state found from eight collinear starts. The list's distances and energies, per Zn, are from rougher runs with fewer k-points, on the structure relaxed from parallel spins. With the full k-points, and relaxed only where that promised a gain, the best other state lies 1.0 meV per Zn higher. The list leaves out further states, from +35 up.", "The ground state's Fermi level lies about 0.3 eV below a gap of about 5.9 eV, with 2 holes between them for every 18 atoms. It is a half-metal, with its gap in the majority spin."]}}